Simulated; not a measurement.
{"formula": "SrSn2O3", "space_group": "Pcca", "property": "dielectric response", "method": {"name": "r²SCAN perturbation theory for the field, and r²SCAN+rVV10 finite displacements for the vibrations, at 0 K", "program": "dft", "known_error": "In our tests against measurements, in r²SCAN, electronic permittivities of main-group and closed-shell compounds were typically 4% too high (65 crystals)."}, "notes": ["The indices and the reflectance, at normal incidence, hold well below the gap and above the vibrations, and the polarisability is by Clausius and Mossotti's relation. A single permittivity is a mean over directions, and the single index and the reflectance follow from the mean electronic permittivity. The principal indices are listed lowest first, and the birefringence is their spread.", "Tensors have x along a and y in the plane of a and b, and a Born tensor is that of the atom at its site's listed position, with a row for each direction of the field. An element's sites are numbered in the structure's order.", "The listed frequencies are harmonic, at Γ and transverse, with each degenerate set given once. Stability away from Γ wasn't calculated.", "The values leave out spin–orbit coupling.", "The remaining notes are on the crystal's structure and ground state.", "The gap in r²SCAN+rVV10 is typically 20 to 30% too narrow, by our tests."], "caution": "Some of these results are doubtful; see the notes after them.", "values": {"static_permittivity": null, "electronic_permittivity": 3.92, "ionic_permittivity": null, "refractive_index": 1.98, "principal_refractive_indices": [1.893, 1.972, 2.069], "birefringence": 0.177, "reflectance_below_the_gap": 0.108, "electronic_polarisability_Å3_per_formula_unit": 15.9, "static_permittivity_tensor": null, "electronic_permittivity_tensor": [[4.28, 0, 0], [0, 3.58, 0], [0, 0, 3.89]], "born_charges_e": [{"site": "Sr", "mean": 2.5, "tensor": [[2.4, -0.01, 0], [-0.26, 2.91, 0], [0, 0, 2.2]]}, {"site": "Sn", "mean": 2.11, "tensor": [[2.43, 0.16, 0.13], [0.07, 1.71, -0.03], [0.46, 0.11, 2.19]]}, {"site": "O1", "mean": -2.27, "tensor": [[-1.42, 0, -0.64], [0, -2.15, 0], [-0.86, 0, -3.24]]}, {"site": "O2", "mean": -2.23, "tensor": [[-2.92, -0.48, 0.76], [-0.26, -2.09, -0.21], [0.68, -0.33, -1.67]]}], "infrared_active_frequencies_cm-1": [11, 61, 95, 108, 111, 122, 132, 146, 160, 182, 226, 268, 269, 290, 312, 324, 349, 351, 383, 410, 436, 468, 477, 496, 533], "permittivity_that_each_adds": null, "other_optical_frequencies_cm-1": [38, 58, 71, 76, 86, 93, 96, 103, 104, 106, 109, 122, 127, 144, 144, 146, 146, 152, 158, 172, 175, 215, 266, 288, 292, 310, 311, 314, 329, 349, 362, 366, 380, 392, 412, 422, 450, 482, 496, 516, 520, 527, 544, 560], "highest_polar_longitudinal_frequency_cm-1": 567}, "structure": {"cell": {"a": 5.686, "b": 9.64, "c": 9.831}, "sites": [["Sr", "4d", 0.25, 0, 0.1241], ["Sn", "8f", 0.1326, 0.2878, 0.4097], ["O", "4c", 0, 0.164, 0.25], ["O", "8f", 0.0722, 0.1637, 0.9511]], "relaxed_in": "r²SCAN+rVV10", "starting_structure": "a calculated one from the Open Quantum Materials Database"}, "ground_state": {"method": "r²SCAN+rVV10", "program": "dft", "energy_above_hull_meV_per_atom": 139, "magnetic_order": "none"}, "notes_on_the_results": {"notes": ["Light that passes straight through the layers has indices of 1.972 and 2.069, which differ by 0.097.", "The static permittivity is too unsure to count as a result. A polar vibration, at 11 cm⁻¹, is too near zero to tell whether the crystal would distort, since for such a vibration a real frequency under 20 cm⁻¹ can't be told from an imaginary one. As calculated, the static permittivity would be 11.6 along a, 5.65 along b and 8.43 along c, with a mean of 8.57. The polar vibrations' mean frequency, weighted by what each adds and taken over inverse squares, is only roughly 25 cm⁻¹.", "The lowest optical vibration's kinetic energy is 58% Sn, 29% Sr and 13% O, and the highest one's 90% O and 10% Sn.", "The structure's symmetry forbids piezoelectricity."]}, "run_times": {"this_property": ["r²SCAN+rVV10 finite-difference Γ-point phonons with their ground state (24 atoms, 45 k-points): 4.2 min on 16 vCPUs (AMD EPYC).", "r²SCAN DFPT permittivity and Born charges with their ground state (24 atoms, 45 k-points, further k-points of its own for the field's response): 31 s on 16 vCPUs (AMD EPYC).", "Together these used 76 vCPU-minutes."]}}